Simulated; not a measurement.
{"formula": "Cs3KPu2Br9", "space_group": "P-1", "property": "relaxed structure and formation energy", "method": {"name": "r²SCAN+U (U = 1 eV on Pu)", "program": "dft", "known_error": "On 18 oxides and halides of Np and Pu in our tests, each left out of the fit of its elements' energies, it missed measured formation enthalpies by 0.04 eV per atom on average, but, partly against estimated enthalpies, it put some halides 0.05 to 0.27 too low."}, "notes": ["A learned potential took the relaxation's first steps, and DFT finished it. No distortion of lower symmetry was looked for, except any that an order of spins or orbitals brings, so the crystal may be unstable against one.", "The values with spin–orbit coupling rest on a further run, with no atom moved and the spins started along c. All the others leave it out.", "The hull is built from a list of measured and predicted phases of these elements, in the same method. Most of those were relaxed by a learned potential and then loosely by DFT, which in a few left the potential's cell as it was.", "The energies of the metals with a U, and of O₂, F₂ and Cl₂, each have a shift that is fitted to measured formation enthalpies.", "The density takes Pu's mass number as 244.", "The states at the Fermi level are averaged over about 0.1 eV.", "A label such as Cs1 counts that element's sites, in the structure's order.", "The formation energy is relative to bcc Cs, bcc K, Pu's fitted energy and solid Br₂.", "Our list of phases has no other structure of this formula, so none was compared.", "In our tests, r²SCAN+U put plutonium's dihalides, Pu₂Cl₅ and Pu₂Br₅ 40 to 110 meV per atom below mixtures of the metal and the trihalide. That is doubtful, since a study of the phase diagram of Pu and PuCl₃ found no lower chloride (Los Alamos report LADC-5728).", "The moments on plutonium are the spins alone, without the orbital moment, which opposes the spin and is usually as large or larger. The real moments on plutonium, and their order, may be quite different, and in many such metals they vanish. With five 5f electrons plutonium's real moment is about 1 μB at most, and with six it is zero, so a larger spin here doesn't mean a larger real moment.", "Plutonium has no stable isotope, so this crystal is radioactive.", "The formation energy isn't corrected for spin–orbit coupling.", "r²SCAN+U can choose the wrong magnetic order, or give one to a crystal that really has none."], "caution": "Some of these results are doubtful; see the notes after them.", "values": {"formation_energy_eV_per_atom": -2.026, "energy_above_hull_meV_per_atom": 6, "band_gap_eV": 0.0, "states_at_fermi_level_per_eV_per_atom": 0.47, "unenhanced_sommerfeld_coefficient_mJ_per_K2_per_mol_of_atoms": 1.1, "density_g_per_cm3": 4.33, "volume_Å3_per_atom": 42.07, "magnetic_order": "antiferromagnetic", "kind_of_order_is_decided_in_this_method": false, "net_moment_μB_per_formula_unit": 0.0, "band_gap_with_spin_orbit_eV": 0.0, "states_at_fermi_level_with_spin_orbit_per_eV_per_atom": 0.53, "dimensions_of_bonding": 3, "is_polar": false, "nearest_neighbours_Å": {"Pu–Br": 2.88, "K–Br": 3.1, "Cs–Br": 3.77}, "neighbours": {"Cs1": "12 Br at 3.83 to 4.40 Å [CsBr₁₂ cuboctahedron]", "Cs2": "9 Br at 3.77 to 4.42 Å [2 more Br at 4.57 to 4.65 Å]", "K": "6 Br (2 at 3.10, 2 at 3.14 and 2 at 3.15 Å) [KBr₆ octahedron, angles 86 to 94°]", "Pu": "6 Br at 2.88 to 3.01 Å [PuBr₆ octahedron, angles 80 to 100°]", "Br1, Br2 and Br3": "2 Pu at 2.97 to 3.01 Å (180° apart) and 4 Cs at 4.14 to 4.41 Å", "Br4": "1 Pu at 2.89 Å, 1 K at 3.10 Å and 2 Cs at 3.78 and 3.83 Å", "Br5": "1 Pu at 2.88 Å, 1 K at 3.14 Å and 4 Cs at 3.87 to 4.42 Å", "Br6": "1 Pu at 2.89 Å, 1 K at 3.15 Å and 3 Cs (1 at 3.77, 1 at 3.99 and 1 at 4.37 Å)"}, "lowest_mixture_of_other_formulas": [{"formula": "Cs3PuBr6", "space_group": "P2_1/c", "share_of_atoms": 0.505, "formation_energy_eV_per_atom": -2.081, "structure_is_by_analogy": true}, {"formula": "Cs4Pu6Br19", "space_group": "I23", "share_of_atoms": 0.351, "formation_energy_eV_per_atom": -2.036, "structure_is_from": "Alexandria"}, {"formula": "KBr", "space_group": "Fm-3m", "share_of_atoms": 0.133, "formation_energy_eV_per_atom": -1.988, "structure_is_from": "the Materials Project"}, {"formula": "Pu", "share_of_atoms": 0.01}], "energy_above_that_mixture_meV_per_atom": 6}, "structure": {"cell": {"a": 8.283, "b": 8.41, "c": 10.395, "alpha": 90.08, "beta": 90.39, "gamma": 119.36}, "sites": [["Cs", "1a", 0, 0, 0], ["Cs", "2i", 0.3344, 0.6585, 0.3477], ["K", "1b", 0, 0, 0.5], ["Pu", "2i", 0.3312, 0.6712, 0.8316], ["Br", "1c", 0, 0.5, 0], ["Br", "1d", 0.5, 0, 0], ["Br", "1e", 0.5, 0.5, 0], ["Br", "2i", 0.1023, 0.7941, 0.7034], ["Br", "2i", 0.2086, 0.3599, 0.6635], ["Br", "2i", 0.3602, 0.1184, 0.337]], "relaxed_in": "r²SCAN+U (U = 1 eV on Pu)", "before_relaxation": {"source": "a calculated one from the Alexandria database", "space_group": "P-3m1", "cell": {"a": 8.459, "c": 10.426}, "sites": [["Cs", "1a", 0, 0, 0], ["Cs", "2d", "1/3", "2/3", 0.3595], ["K", "1b", 0, 0, 0.5], ["Pu", "2d", "1/3", "2/3", 0.8386], ["Br", "3e", 0.5, 0, 0], ["Br", "6i", 0.1722, 0.8278, 0.6807]]}}, "notes_on_the_results": {"notes": ["The crystal's relaxation began in space group P-3m1 with 15 atoms in the primitive cell, and didn't keep that symmetry.", "Through its 6 Br, Pu shares corners with 3 Pu (Pu–Br–Pu 180°). That count leaves out Cs and K.", "The lowest calculated mixture of competing phases rests on the fitted energy of Pu, with which that metal's compounds can be off by 1 eV for each of its atoms. Alloys and other metal-rich compounds of Pu are left out in r²SCAN+U, and one of them might lower the mixture.", "The magnetic order is undecided, since the lowest states are too close to rank with confidence.", "Occupations of the f shells' natural orbitals, out of 1 for each spin, with U = 1 eV on Pu: Pu, majority 1.00 × 4, 0.99, 0.52, 0.04 and minority 0.02 × 3, 0.01 × 3, 0.00. These 5f orbitals are found without spin–orbit coupling, which would mix them, so the real states are combinations of them.", "The electrons with a U may settle in several states, and this is the lowest that a search found in this cell. The orbitals with a U have less symmetry than the starting structure, and the atoms were free to follow. An order of f orbitals can distort a crystal far more here than it really does.", "Any gap is under 0.05 eV. Its Fermi level lies about 0.1 eV above a gap of about 0.9 eV, with 2 electrons between them for every 30 atoms, and about 0.1 eV below a gap of about 0.7 eV, with 2 holes between them for every 30 atoms.", "The crystal comes out as a metal with its U, which suits insulators: a U favours moments, and an order of charges or orbitals that would open a gap can be missed."]}, "run_times": {"relaxation_and_ground_state": ["The learned potential PET-OMat, first guess at the structure, which DFT may not use (15 atoms): 6 s on 4 vCPUs (AMD EPYC).", "r²SCAN+U single point, 8 runs (15 atoms, 18 k-points, spin-polarised): 89 s to 23 min each on 4 vCPUs (Intel Xeon), summing to 53 min.", "r²SCAN+U single point, 22 runs (spin-polarised, light settings): from 27 s to 1.8 min (both of those: 30 atoms, 24 k-points) on 16 vCPUs, summing to 18 min.", "r²SCAN+U single point (60 atoms, 12 k-points, spin-polarised, light settings): 57 min on 32 vCPUs (Intel Xeon).", "r²SCAN+U search for the lowest filling of the orbitals, 2 runs (15 atoms, spin-polarised, light settings): 6.9 min (9 k-points) and 7.0 min (6 k-points) on 4 vCPUs (Intel Xeon).", "r²SCAN+U search for the lowest filling of the orbitals (30 atoms, 4 k-points, spin-polarised, light settings): 41 s on 16 vCPUs (Intel Xeon).", "r²SCAN+U relaxation, 5 runs (15 atoms, spin-polarised): from 3.2 min (60 k-points, 3 steps) to 1.9 h (60 k-points, 25 steps) on 16 vCPUs (Intel Xeon), summing to 2.5 h.", "r²SCAN+U relaxation (30 atoms, 72 k-points, spin-polarised, 3 steps): 33 min on 32 vCPUs (Intel Xeon).", "r²SCAN+U relaxation, with its SCF unconverged, 2 runs (spin-polarised): 13 min (15 atoms, 60 k-points, 3 steps) and 23 min (30 atoms, 72 k-points, 1 step) on 16 vCPUs (Intel Xeon).", "r²SCAN+U single point, with its SCF unconverged (60 atoms, 12 k-points, spin-polarised, light settings): 12 min on 16 vCPUs (Intel Xeon).", "r²SCAN+U single point with band energies (30 atoms, 72 k-points, bands at 151 k-points, spin-polarised): 12 min on 16 vCPUs (Intel Xeon).", "r²SCAN+U single point with density of states (30 atoms, 18 k-points, 144-point k-mesh for the density of states, spin-polarised): 2.3 min on 16 vCPUs (Intel Xeon).", "r²SCAN+U+SOC single point with density of states, with its SCF unconverged (30 atoms, 18 k-points, 144-point k-mesh for the density of states): 84 min on 16 vCPUs (Intel Xeon).", "r²SCAN+U+SOC single point with density of states (30 atoms, 18 k-points, 144-point k-mesh for the density of states): 1.9 h on 32 vCPUs (Intel Xeon).", "Together these used 198 vCPU-hours."]}}